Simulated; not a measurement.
{"formula": "CsBiHgTe3", "space_group": "Cmcm", "property": "relaxed structure and formation energy", "method": {"name": "r²SCAN+rVV10", "program": "dft", "known_error": "On compounds with a large volume per atom in our tests, it missed measured formation enthalpies by 0.06 eV per atom and volumes by 1.7% on average. Its competing phases and elements may have used any of our builds. Put on one zero, their energies agreed within 0.13 meV per atom in nine of ten, but about one magnetic run in fifty ended in another state."}, "notes": ["A learned potential took the relaxation's first steps, and DFT finished it. No distortion of lower symmetry was looked for, except any that an order of spins or orbitals brings, so the crystal may be unstable against one.", "The values with spin–orbit coupling rest on a further run, with no atom moved. All the others leave it out. In our tests on four compounds of Pb, formation energies lay 0.12 eV per atom below measured enthalpies on average without the coupling, and 0.03 below with it.", "The hull is built from a list of measured and predicted phases of these elements, in the same method. Most of those were relaxed by a learned potential and then loosely by DFT, which in a few left the potential's cell as it was.", "Without spin–orbit coupling, which lowers free atoms of Tl, Pb, Bi and Po, the cohesive energy is too high.", "A label such as Te1 counts that element's sites, in the structure's order.", "Our list of phases has no other structure of this formula, so none was compared.", "Its two gaps alone don't show whether spin–orbit coupling has inverted the bands.", "Without spin–orbit coupling, the gap in r²SCAN+rVV10 of a compound of Pb, Bi or Po can be far wider than the real one, as it is in PbTe and Bi₂Te₃.", "With spin–orbit coupling a gap in r²SCAN+rVV10 is usually too narrow, unless the bands are inverted, so it needn't be nearer the real one than the gap without."], "values": {"formation_energy_eV_per_atom": -0.58, "energy_above_hull_meV_per_atom": 0, "cohesive_energy_eV_per_atom": 2.51, "band_gap_eV": 0.77, "gap_is_direct": false, "least_direct_gap_eV": 0.81, "density_g_per_cm3": 6.87, "volume_Å3_per_atom": 37.25, "magnetic_order": "none", "formation_energy_with_spin_orbit_eV_per_atom": -0.544, "band_gap_with_spin_orbit_eV": 0.25, "least_direct_gap_with_spin_orbit_eV": 0.34, "dimensions_of_bonding": 3, "is_polar": false, "nearest_neighbours_Å": {"Hg–Te": 2.81, "Bi–Te": 3.14, "Cs–Te": 3.84}, "neighbours": {"Cs": "8 Te (2 at 3.84, 4 at 3.92 and 2 at 3.98 Å)", "Bi": "6 Te (2 at 3.14 and 4 at 3.16 Å) [BiTe₆ octahedron, angles 86 to 94°]", "Hg": "4 Te (2 at 2.81 and 2 at 2.93 Å) [HgTe₄ tetrahedron, angles 103 to 124°]", "Te1": "2 Hg at 2.93 Å, 2 Bi at 3.14 Å and 2 Cs at 3.84 Å", "Te2": "1 Hg at 2.81 Å, 2 Bi at 3.16 Å and 3 Cs (2 at 3.92 and 1 at 3.98 Å)"}, "shortest_distances_of_other_pairs_Å": {"Bi–Hg": 3.84}, "lowest_mixture_of_other_formulas": [{"formula": "CsBi3Te5", "space_group": "Pnma", "share_of_atoms": 0.5, "formation_energy_eV_per_atom": -0.493, "structure_is_by_analogy": true}, {"formula": "Cs2Hg3Te4", "space_group": "Ibam", "share_of_atoms": 0.5, "formation_energy_eV_per_atom": -0.629, "structure_is_by_analogy": true}], "energy_above_that_mixture_meV_per_atom": -19}, "structure": {"cell": {"a": 4.577, "b": 16.435, "c": 11.883}, "sites": [["Cs", "4c", 0, 0.2509, 0.25], ["Bi", "4a", 0, 0, 0], ["Hg", "4c", 0, 0.5495, 0.25], ["Te", "4c", 0, 0.9383, 0.25], ["Te", "8f", 0, 0.3705, 0.5408]], "relaxed_in": "r²SCAN+rVV10", "before_relaxation": {"source": "a calculated one, made by putting other elements into a structure from the Materials Project or the Crystallography Open Database and relaxing it with the learned potential PET-OMat", "space_group": "Cmcm", "cell": {"a": 4.663, "b": 17.148, "c": 12.04}, "sites": [["Cs", "4c", 0, 0.2491, 0.25], ["Bi", "4a", 0, 0, 0], ["Hg", "4c", 0, 0.5444, 0.25], ["Te", "4c", 0, 0.9378, 0.25], ["Te", "8f", 0, 0.3766, 0.5421]]}}, "notes_on_the_results": {"notes": ["Through its 6 Te, Bi shares edges with 2 Bi and 4 Hg, and corners with 2 Bi (Bi–Te–Bi 142°). Through its 4 Te, Hg shares edges with 4 Bi, and corners with 2 Hg (Hg–Te–Hg 103°). That count leaves out Cs.", "The formation energy is relative to bcc Cs, rhombohedral Bi, solid Hg and trigonal Te.", "The relaxed crystal is itself among the listed phases, one from OQMD.", "No moments survive from a start with parallel spins.", "The band gap is indirect, from a point near k = (0.24, 0, 0.04) to the zone-boundary point k = (0, 1, 0). The least direct gap lies at Γ. Here k is in the reciprocal axes of the conventional cell."]}, "run_times": {"relaxation_and_ground_state": ["r²SCAN+rVV10 single point, 3 runs (12 atoms): from 20 s (48 k-points) to 59 s (96 k-points) on 4 vCPUs, summing to 2.1 min.", "r²SCAN+rVV10 relaxation, 2 runs (12 atoms): 20 s (96 k-points, 2 steps) and 55 s (40 k-points, 8 steps) on 4 vCPUs.", "r²SCAN+rVV10 single point with band energies, 2 runs (12 atoms, 81 k-points): 10 s (bands at 7 k-points) and 12 s (bands at 82 k-points) on 16 vCPUs (AMD EPYC).", "r²SCAN+rVV10 single point with band energies, 4 runs (12 atoms, 81 k-points): from 17 s (bands at 22 k-points) to 38 s (bands at 7 k-points) on 4 vCPUs, summing to 1.7 min.", "r²SCAN+rVV10+SOC single point with band energies, 2 runs (12 atoms, 48 k-points): 23 s (bands at 11 k-points) and 28 s (with a search for the band edges over many further k-points) on 16 vCPUs (AMD EPYC).", "Together these used 40 vCPU-minutes."]}}